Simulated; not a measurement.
{"formula": "RuW2Te4", "space_group": "P1", "property": "band gap under pressure", "method": {"name": "r²SCAN+rVV10, from cells of slightly less and more volume with the shape and atoms relaxed, at 0 K", "program": "dft", "known_error": "In our tests of r²SCAN on nine mostly stiff crystals without moments, the gap's dE/d ln V was on average 1.0 eV from the measured one and its dE/dP 7 meV per GPa, though a soft crystal's error per GPa can be many times that."}, "notes": ["The remaining notes are on the crystal's structure and ground state.", "The ground state's two gaps alone don't show whether spin–orbit coupling has inverted the bands.", "With spin–orbit coupling a gap in r²SCAN+rVV10 is usually too narrow, unless the bands are inverted, so it needn't be nearer the real one than the gap without."], "caution": "Some of these results are doubtful; see the notes after them.", "structure": {"cell": {"a": 7.042, "b": 7.111, "c": 7.123, "alpha": 92.56, "beta": 93.6, "gamma": 94.99}, "sites": [["Ru", "1a", 0, 0, 0], ["Ru", "1a", 0.1301, 0.6908, 0.1634], ["W", "1a", 0.0855, 0.4944, 0.8189], ["W", "1a", 0.2968, 0.8284, 0.8624], ["W", "1a", 0.7926, 0.6523, 0.9497], ["W", "1a", 0.9597, 0.7901, 0.6588], ["Te", "1a", 0.1669, 0.1304, 0.6859], ["Te", "1a", 0.2852, 0.6262, 0.522], ["Te", "1a", 0.3313, 0.0261, 0.2001], ["Te", "1a", 0.4209, 0.5043, 0.0366], ["Te", "1a", 0.6677, 0.9785, 0.7845], ["Te", "1a", 0.7413, 0.4475, 0.6141], ["Te", "1a", 0.8228, 0.8528, 0.2856], ["Te", "1a", 0.9186, 0.3529, 0.1458]], "relaxed_in": "r²SCAN+rVV10", "starting_structure": "a guess, made by putting other elements into another crystal's structure, and relaxing or resizing it with learned potentials"}, "values": {"gap_slope_with_pressure_meV_per_GPa": -23.6, "gap_slope_with_log_volume_eV": 1.12, "least_direct_gap_slope_with_log_volume_eV": 1.27, "hydrostatic_bulk_modulus_GPa": 47.4}, "ground_state": {"method": "r²SCAN+rVV10", "program": "dft", "energy_above_hull_meV_per_atom": 56, "band_gap_eV": 0.24, "band_gap_with_spin_orbit_eV": 0.06, "magnetic_order": "none"}, "notes_on_the_results": {"notes": ["With 1% less and more volume (steps of 0.01 in ln V), and the shape and atoms relaxed, the pressure changes by +0.49 and −0.46 GPa, which is a bulk modulus of 47.4 GPa. Each 1% of volume changes a by 0.32%, b by 0.33% and c by 0.33%, and the angles too.", "The r²SCAN+rVV10 gap changes by −13 meV when squeezed and by +10 meV when stretched, so dE/d ln V is 1.12 eV and dE/dP is −23.6 meV per GPa.", "The least direct gap changes by −13 meV when squeezed and by +12 meV when stretched, so its dE/d ln V is 1.27 eV and its dE/dP is −26.8 meV per GPa.", "Spin–orbit coupling more than halves the gap in r²SCAN+rVV10, so these values, which leave it out, may be far off.", "The remaining notes are on the crystal's structure and ground state.", "In r²SCAN+rVV10, a gap as narrow as this crystal's is often half the real one, or less."]}, "run_times": {"this_property": ["r²SCAN+rVV10 relaxation in a fixed cell, 9 runs (14 atoms, 120 k-points): from 30 s (3 steps) to 2.5 min (6 steps) on 16 vCPUs, summing to 10 min.", "r²SCAN+rVV10 single point with band energies, 3 runs (14 atoms, 90 k-points, bands at 216 k-points): 74 to 90 s each on 16 vCPUs, summing to 4.2 min.", "Together these used 3.9 vCPU-hours."]}}